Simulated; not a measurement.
{"formula": "HgVAsO6", "space_group": "P312", "property": "orbital make-up of the electronic states", "method": {"name": "r²SCAN, with Löwdin's projections of the states", "program": "our DFT code", "known_error": "In our tests on 61 crystals, our DFT code and VASP agreed within 0.05 eV on a centre and 1 point on a share nine times in ten, but another choice of orbitals often changes a share by 10 to 60% of itself, and typically moves a centre by 0.1 eV, or by 0.3 for an early metal's d and 0.7 for a metal's p."}, "notes": ["Our DFT code projects the states on free atoms' orbitals, made orthogonal by Löwdin's method, and our own script averages over energy, so counts and shares are approximate.", "A shell's centre is the mean energy of the middle 80% of its filled states, over all its element's atoms, and its marks are the means around their 10% and 90% points. Its count includes its share of the bonds, so a formally empty shell has one too.", "What a shell has below the lowest energy that is counted, as in the 2s bands of N, O and F, is left out, so its count can be short.", "Energies are from the valence-band top, and states are counted down to −12 eV, or −17 for Hg 5d and As 4s. A shell may have gaps between its marks, so its centre is a mean and needn't be a level. Weight in a distant band can pull a mark far out, and the centre too.", "The shares of the highest filled and the lowest empty state are means over any states that are degenerate with them. Those within 0.3 eV can differ, since a flatter band nearby can outweigh that state.", "The rest of the states lies in shells that aren't named, such as most elements' outer s, or in no orbital, as between the atoms. Most metals' empty p shells aren't projected on, so their neighbours' counts and shares take in part of that weight.", "These states are calculated without spin–orbit coupling, which would split Hg 5d.", "The remaining notes are on the crystal's structure and ground state.", "The gap in r²SCAN is typically 20 to 30% too narrow, by our tests."], "structure": {"cell": {"a": 4.943, "c": 4.924}, "sites": [["Hg", "1a", 0, 0, 0], ["V", "1d", "1/3", "2/3", 0.5], ["As", "1f", "2/3", "1/3", 0.5], ["O", "6l", 0.3842, 0.0062, 0.7075]], "relaxed_in": "r²SCAN", "starting_structure": "a calculated one from the Alexandria database"}, "values": {"filled_shells": {"Hg 5d": {"electrons_per_atom": 9.9, "centre_eV": -4.7, "lower_mark_eV": -6.0, "upper_mark_eV": -2.3}, "V 3d": {"electrons_per_atom": 2.8, "centre_eV": -3.85, "lower_mark_eV": -6.4, "upper_mark_eV": -1.7}, "As 4s": {"electrons_per_atom": 0.6, "centre_eV": -9.52, "lower_mark_eV": -9.8, "upper_mark_eV": -6.8}, "As 4p": {"electrons_per_atom": 1.1, "centre_eV": -5.84, "lower_mark_eV": -6.7, "upper_mark_eV": -3.4}, "O 2p": {"electrons_per_atom": 4.9, "centre_eV": -3.1, "lower_mark_eV": -6.4, "upper_mark_eV": -0.9}}, "shares_within_0.3_eV_of_the_valence_band_top_percent": {"O 2p": 79, "Hg 5d": 17, "V 3d": 1, "the rest": 2}, "shares_within_0.3_eV_of_the_conduction_band_bottom_percent": {"V 3d": 70, "O 2p": 18, "As 4s": 6, "the rest": 5}, "shares_of_the_highest_filled_state_percent": {"O 2p": 80, "Hg 5d": 19, "the rest": 2}, "shares_of_the_lowest_empty_state_percent": {"V 3d": 67, "O 2p": 15, "As 4s": 9, "the rest": 9}}, "ground_state": {"method": "r²SCAN", "program": "our DFT code", "energy_above_hull_meV_per_atom": 64, "magnetic_order": "none"}, "run_times": {"this_property": ["Our DFT code, r²SCAN single point with density of states (9 atoms, 180 k-points, 1,859-point k-mesh for the density of states): 21 s on 16 vCPUs (Intel Xeon)."]}}